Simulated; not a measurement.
{"formula": "TlAgS3", "space_group": "Pnma", "property": "electric field gradients and quadrupole couplings", "method": {"name": "r²SCAN+rVV10", "program": "dft", "known_error": "In our tests on 74 crystals, 83 quadrupole couplings of various elements lay typically 10% from the measured ones, and within 25% four times in five, though small ones can be far off."}, "notes": ["The gradients are for atoms at rest. Vzz is the tensor's principal value of largest size. A coupling is the size of eQVzz/h, for the isotope's tabulated quadrupole moment Q (Stone, IAEA, INDC(NDS)-0833, 2021). A site's number counts its element's sites in the structure's order.", "Spin–orbit coupling is left out, which can move the gradients at and beside Tl. In our tests it moved some heavy elements' by next to nothing, and Bi's in Bi₂Se₃ by over half.", "We haven't compared a gradient at Tl with measurement, so the known error doesn't cover it.", "The remaining notes are on the crystal's structure and ground state.", "r²SCAN+rVV10 puts Cu's and Ag's filled d levels too high, so such a compound's gap is typically 0.6 to 1.1 eV too narrow, and can close."], "caution": "Some of these results are doubtful; see the notes after them.", "structure": {"cell": {"a": 9.227, "b": 7.386, "c": 6.975}, "sites": [["Tl", "4c", 0.0913, 0.25, 0.3719], ["Ag", "4a", 0, 0, 0], ["S", "4c", 0.2995, 0.25, 0.7929], ["S", "8d", 0.1709, 0.0238, 0.742]], "relaxed_in": "r²SCAN+rVV10", "starting_structure": "a calculated one from the Alexandria database"}, "values": {"sites": {"Tl": {"Vzz_1e21_V_per_m2": 3.08, "asymmetry": 0.94}, "Ag": {"Vzz_1e21_V_per_m2": -20.2, "asymmetry": 0.52}, "S1": {"Vzz_1e21_V_per_m2": -29.5, "asymmetry": 0.47, "Vzz_axis": "at 88° to its shortest bond (to S)", "isotope": "33S", "quadrupole_coupling_size_MHz": 49.5, "highest_NQR_line_MHz": 25.6}, "S2": {"Vzz_1e21_V_per_m2": 22.0, "asymmetry": 0.21, "Vzz_axis": "towards a neighbouring S", "isotope": "33S", "quadrupole_coupling_size_MHz": 36.9, "highest_NQR_line_MHz": 18.6}}}, "ground_state": {"method": "r²SCAN+rVV10", "program": "dft", "energy_above_hull_meV_per_atom": 66, "magnetic_order": "none"}, "notes_on_the_results": {"notes": ["By Löwdin's projections, S1's p orbital along the axis of Vzz holds 1.87 electrons, and the two across it 1.13 each on average; S2's p orbital along the axis of Vzz holds 1.07 electrons, and the two across it 1.68 each on average. These counts move charge from anions to cations, so they compare only between sites with like neighbours, and to about 0.03 electron. In our tests such counts followed large changes of a gradient, but not always those of about 10%.", "Where the asymmetry is near 1, Vzz's sign and axis say little.", "The remaining notes are on the crystal's structure and ground state.", "The crystal's relaxation moved far from the starting structure."]}, "run_times": {"this_property": ["r²SCAN+rVV10 single point with electric field gradients (20 atoms, 96 k-points): 17 s on 16 vCPUs (Intel Xeon).", "r²SCAN+rVV10 single point (20 atoms, 96 k-points): 15 s on 16 vCPUs (Intel Xeon).", "Together these used 8.5 vCPU-minutes."]}}